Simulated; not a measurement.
{"formula": "CsBaBiCl6", "space_group": "P-31c", "property": "Bader charges", "method": {"name": "r²SCAN+rVV10, with Bader's analysis of the density", "program": "our DFT code", "known_error": "In our tests on over 100 crystals, our DFT code's and VASP's mean charges of an element differed by 0.01 e in the median, and by about 0.3 e at most, in perchlorates, where our DFT code's match a calculation with all the electrons."}, "notes": ["A Bader charge is not an oxidation state: in a salt it's usually smaller, and in an alloy it also counts how the atoms share the space.", "Our own script averages the atoms' charges, and gives any maximum of the density on a bond between two like atoms of a non-metal or metalloid to those atoms.", "The values leave out spin–orbit coupling.", "The remaining notes are on the crystal's structure and ground state.", "Without spin–orbit coupling, the gap in r²SCAN+rVV10 of a compound of Pb, Bi or Po can be far wider than the real one, as it is in PbTe and Bi₂Te₃.", "With spin–orbit coupling a gap in r²SCAN+rVV10 is usually too narrow, so it needn't be nearer the real one than the gap without."], "values": {"mean_charges_e": {"Cs": 0.89, "Ba": 1.62, "Bi": 1.77, "Cl": -0.71}, "mean_basin_volumes_Å3": {"Cs": 39.5, "Ba": 28.4, "Bi": 20.3, "Cl": 37.6}}, "structure": {"cell": {"a": 7.745, "c": 13.319}, "sites": [["Cs", "2b", 0, 0, 0], ["Ba", "2c", "1/3", "2/3", 0.25], ["Bi", "2d", "2/3", "1/3", 0.25], ["Cl", "12i", 0.0332, 0.3935, 0.6327]], "relaxed_in": "r²SCAN+rVV10", "starting_structure": "a calculated one from the Alexandria database"}, "ground_state": {"method": "r²SCAN+rVV10", "program": "our DFT code", "energy_above_hull_meV_per_atom": 97, "magnetic_order": "none"}, "notes_on_the_results": {"notes": ["The basins leave out 9% of the cell, where the density is under 0.001 electrons per bohr³."]}, "run_times": {"this_property": ["Our DFT code, r²SCAN+rVV10 single point with Bader charges (18 atoms, 75 k-points): 16 s on 16 vCPUs (Intel Xeon)."]}}